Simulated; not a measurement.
{"formula": "Ba2HfZrS6", "space_group": "Fm-3m", "property": "band gap", "method": {"name": "HSE06, without phonons or spin–orbit coupling, but for the values that name the coupling", "program": "dft", "known_error": "In our tests on 150 semiconductors to which it gave 1 to 4 eV, HSE06 missed the measured gap by 0.3 eV on average, and was up to about 1 eV too narrow in ionic ones."}, "notes": ["The change that spin–orbit coupling makes to the gap is from HSE06 made self-consistent with it.", "In our tests on 16 gaps under 4 eV, HSE06 with the coupling was 0.2 eV narrower than measured on average, and it can be 1 eV narrower in an ionic crystal."], "values": {"band_gap_eV": 1.31, "gap_type": "direct", "valence_top_at": "Γ", "conduction_bottom_at": "Γ", "least_direct_gap_eV": 1.31, "band_gap_with_spin_orbit_eV": 1.26, "least_direct_gap_with_spin_orbit_eV": 1.26}, "structure": {"cell": {"a": 9.99}, "sites": [["Ba", "8c", 0.25, 0.25, 0.25], ["Hf", "4a", 0, 0, 0], ["Zr", "4b", 0.5, 0.5, 0.5], ["S", "24e", 0.249, 0, 0]], "relaxed_in": "r²SCAN+rVV10", "starting_structure": "a calculated one from the Alexandria database"}, "ground_state": {"method": "r²SCAN+rVV10", "program": "dft", "energy_above_hull_meV_per_atom": 32, "band_gap_eV": 0.86, "band_gap_with_spin_orbit_eV": 0.8, "magnetic_order": "none"}, "run_times": {"this_property": ["HSE06 single point, 2 runs (10 atoms): 8 s (16 k-points) and 14 s (4×4×4 k-mesh) on 16 vCPUs (AMD EPYC).", "HSE06+SOC single point (10 atoms, 16 k-points): 32 s on 16 vCPUs (AMD EPYC).", "Together these used 14 vCPU-minutes."]}}